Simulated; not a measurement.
{"series": "Core levels after adsorption of Cl on bare silicides and aluminides", "what_changes": "the compound", "about": "These values are gathered from the members' own records, and the series may have further members that aren't given here. A pair of members is compared in the methods that have both. The methods disagree on it if two put it in opposite orders, each by more than any stated margin, and it's otherwise too close to tell if one is within that margin. Signs are counted likewise. A percentage is null where the mean size is within the margin. Agreement between methods doesn't show that they're right.", "quantities": [{"quantity": "Cl 2p3/2 binding energy from the Fermi level, in eV", "methods_and_checks": ["Plane-wave PAW DFT in VASP 6.6.1, as the difference of total energies with and without a core hole, corrected on a surface for the hole's periodic images. Each functional takes the same structure, which r²SCAN+rVV10 in our DFT code relaxed, mostly from a learned potential's proposal. Each element's binding energies are tied to one measured line, so the functionals' agreement on their size shows little, and it's their changes between members that test them. The runs have a frozen core, and on our test molecules r²SCAN's 2p shifts of Al, Si, P and S were on average 6 to 7% larger than all-electron PySCF's, by up to 0.6 eV, and some metals' were off by as large a share or more. A small shift whose initial- and final-state parts nearly cancel can be off by a larger one. A member with unlike atoms of an element gives the sort that its note names. Unless the quantity names an element, that atom can be of another element from one member to the next, as the one that binds comes first. Outside metals each face has its own zero, its vacuum level, so a change of binding energy between faces includes that of their potentials, and spectra wouldn't show it as it stands. Members can differ in their site and coverage, and their own records have the known errors."], "members": [{"member": "bare C54-TiSi₂(001)", "note": "2p3/2 of Cl, bonded to 2 Ti of the surface; its own record has a doubt; its sort is unchecked against measurements", "r²SCAN": 198.74, "RPBE": 198.75, "PBEsol": 198.8}, {"member": "bare CoSi₂(111), ending in a Si–Co–Si trilayer", "note": "2p3/2 of Cl, bonded to Si and Co of the surface; its sort is unchecked against measurements", "r²SCAN": 198.77, "RPBE": 198.82, "PBEsol": 198.87}, {"member": "bare NiSi(010), in the setting Pnma, whose b is the shortest axis", "note": "2p3/2 of Cl, bonded to Si of the surface; its sort is unchecked against measurements", "r²SCAN": 198.66, "RPBE": 198.67, "PBEsol": 198.68}, {"member": "bare NiAl(110)", "note": "2p3/2 of Cl, bonded to Al and 2 Ni of the surface; its sort is unchecked against measurements", "r²SCAN": 198.86, "RPBE": 198.9, "PBEsol": 198.94}, {"member": "bare RuAl(110)", "note": "2p3/2 of Cl, bonded to Al and 2 Ru of the surface; its sort is unchecked against measurements", "r²SCAN": 198.86, "RPBE": 198.91, "PBEsol": 198.95}], "agreement": {"margin": 0.1, "all methods": {"on_each_member's_sign": {"agree": 5, "disagree": 0}, "on_each_pair's_order": {"agree": 5, "disagree": 0, "too_close_to_tell": 5}}, "RPBE against r²SCAN": {"on_each_member's_sign": {"agree": 5, "disagree": 0}, "on_each_pair's_order": {"agree": 5, "disagree": 0, "too_close_to_tell": 5}, "mean_difference": 0.032, "mean_absolute_difference_as_percent_of_the_mean_size": 0.0, "mean_absolute_difference_in_changes_between_members_as_percent_of_their_mean_size": 23.1}, "PBEsol against r²SCAN": {"on_each_member's_sign": {"agree": 5, "disagree": 0}, "on_each_pair's_order": {"agree": 5, "disagree": 0, "too_close_to_tell": 5}, "mean_difference": 0.07, "mean_absolute_difference_as_percent_of_the_mean_size": 0.0, "mean_absolute_difference_in_changes_between_members_as_percent_of_their_mean_size": 36.5}}}, {"quantity": "shift from the substrate's own line, of a surface atom that the species has changed, in eV", "methods_and_checks": ["Plane-wave PAW DFT in VASP 6.6.1, as the difference of total energies with and without a core hole, corrected on a surface for the hole's periodic images. Each functional takes the same structure, which r²SCAN+rVV10 in our DFT code relaxed, mostly from a learned potential's proposal. Each element's binding energies are tied to one measured line, so the functionals' agreement on their size shows little, and it's their changes between members that test them. The runs have a frozen core, and on our test molecules r²SCAN's 2p shifts of Al, Si, P and S were on average 6 to 7% larger than all-electron PySCF's, by up to 0.6 eV, and some metals' were off by as large a share or more. A small shift whose initial- and final-state parts nearly cancel can be off by a larger one. A member with unlike atoms of an element gives the sort that its note names. Unless the quantity names an element, that atom can be of another element from one member to the next, as the one that binds comes first. Outside metals each face has its own zero, its vacuum level, so a change of binding energy between faces includes that of their potentials, and spectra wouldn't show it as it stands. Members can differ in their site and coverage, and their own records have the known errors."], "members": [{"member": "bare C54-TiSi₂(001)", "note": "2p3/2 of surface Ti bonded to 5 Si, and to Cl of the species; its own record has a doubt; its sort is unchecked against measurements", "r²SCAN": 0.79, "RPBE": 0.72, "PBEsol": 0.73}, {"member": "bare CoSi₂(111), ending in a Si–Co–Si trilayer", "note": "2p3/2 of surface Co bonded to 7 Si, and to Cl of the species; its sort is unchecked against measurements", "r²SCAN": -0.33, "RPBE": -0.33, "PBEsol": -0.31}, {"member": "bare NiSi(010), in the setting Pnma, whose b is the shortest axis", "note": "2p3/2 of surface Si bonded to 4 Ni and Si, and to Cl of the species; its sort is unchecked against measurements", "r²SCAN": 0.29, "RPBE": 0.24, "PBEsol": 0.25}, {"member": "bare NiAl(110)", "note": "2p3/2 of surface Ni bonded to 6 Al and 4 Ni, and to Cl of the species; its sort is unchecked against measurements", "r²SCAN": -0.45, "RPBE": -0.45, "PBEsol": -0.44}, {"member": "bare RuAl(110)", "note": "3d5/2 of surface Ru bonded to 6 Al and 4 Ru, and to Cl of the species; its sort is unchecked against measurements", "r²SCAN": -0.01, "RPBE": -0.02, "PBEsol": 0.0}], "agreement": {"margin": 0.1, "all methods": {"on_each_member's_sign": {"agree": 4, "disagree": 0, "too_close_to_tell": 1}, "on_each_pair's_order": {"agree": 10, "disagree": 0}}, "RPBE against r²SCAN": {"on_each_member's_sign": {"agree": 4, "disagree": 0, "too_close_to_tell": 1}, "on_each_pair's_order": {"agree": 10, "disagree": 0}, "mean_difference": -0.026, "mean_absolute_difference_as_percent_of_the_mean_size": 7.0, "mean_absolute_difference_in_changes_between_members_as_percent_of_their_mean_size": 6.1}, "PBEsol against r²SCAN": {"on_each_member's_sign": {"agree": 4, "disagree": 0, "too_close_to_tell": 1}, "on_each_pair's_order": {"agree": 10, "disagree": 0}, "mean_difference": -0.012, "mean_absolute_difference_as_percent_of_the_mean_size": 7.5, "mean_absolute_difference_in_changes_between_members_as_percent_of_their_mean_size": 6.8}}}]}